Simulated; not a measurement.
{"formula": "NiSb2O4", "space_group": "P4_2/mbc", "property": "barrier to an ion's migration", "of": {"ion": "Ni", "charge": 2, "mechanism": "vacancy", "path": "the easiest"}, "method": {"name": "r²SCAN+U (U = 2.4 eV on Ni) in a supercell, on paths from nudged elastic bands in the learned potential PET-OMat", "program": "The DFT code, with UPET 0.3.1 and ASE 3.30 for the paths", "known_error": "For doubly charged ions in magnets we have compared only two barriers with measurements, and r²SCAN+U was within the measured range for Co in CoO, and 0.4 eV above it for Ni in NiO, where half of that came from a saddle that ended in a higher electronic state."}, "notes": ["The barrier is the least energy, above the lowest form of one isolated vacancy, at which the hops that were found join into an endless path. The energy to make the vacancy, its binding to other defects, and zero-point motion are left out.", "The potential's own figures come from structures that the learned potential PET-OMat relaxed and DFT didn't. The potential was trained on PBE, and has no notion of charge.", "Within one search, any second potential only recalculates the energies, with no atom moved, and its figures aren't given here.", "The search follows a limited number of forms and hops, and can miss a lower path.", "Fixed settings of the search for hops, unless a run says otherwise: BFGS relaxes the defect's forms to 0.015 eV/Å or for 150 steps, whichever comes first. Each hop is first relaxed halfway along, in up to 5 of the roomiest ways past the atoms in between. Only hops that may bear on a barrier, and a few more, get a band, by one of those ways. Another way gets one only if its middle lies below that band's top, so a lower way can be missed. A band starts with 5 to 9 images between its ends, and has springs of 1 eV/Å² and the improved tangent. FIRE moves it to 0.3 eV/Å or for 25 steps, and then, with its top image climbing and looser limits for the others, to 0.04 eV/Å or for 80 steps. A band that passes a resting place is split there. A top image that hasn't settled is then moved on its own, by BFGS. A hop is given up if its ends relax to other places, if over 0.12 eV/Å is left on its top image, or if an atom jumps over 2.2 Å between images. In a larger cell BFGS relaxes each form and saddle to 0.01 eV/Å or for 110 steps, with a saddle kept from moving along its unstable mode, or along its band if none is found. It counts as lost there if its fastest atom's distance to one of its 4 nearest neighbours changes by over 0.3 Å. Any band still running 120 minutes into the search is stopped, and so is any relaxation at 180 minutes.", "Fixed settings of the denser bands in PET-OMat: up to 12 hops that still have no saddle, and may decide the easiest path or the barrier that was asked for, get such bands from two starts, and keep the lower. Those have 7 to 35 images between their ends, whatever number the run has set, and springs of 5 eV/Å². FIRE moves them whole for up to 250 steps, and only then do their top images climb, by BFGS. They are given up 220 minutes into the search, and in this potential the search's other two limits on time are 180 minutes longer than usual.", "Fixed settings of DFT's correction of a hop: it takes up to 10 quasi-Newton steps, which start from the potential's force constants and move no atom over 0.2 Å. They end once the next is predicted to change the energy by under 0.02 eV, or 0.06 after the last that is allowed, and that change is added. A saddle whose first forces reach 0.15 eV/Å (rms) is also tested by a step off it, if any step is left.", "The values leave out spin–orbit coupling.", "The remaining notes are on the crystal's structure and ground state.", "In our tests on oxides of divalent Mn or Ni, the gap in r²SCAN with a U was mostly too narrow, by up to 1.8 eV.", "r²SCAN+U can choose the wrong magnetic order, or give one to a crystal that really has none."], "caution": "Some of these results are doubtful; see the notes after them.", "values": {"barrier_eV": 1.26, "path_crosses_the_crystal": "along c", "hops_calculated_in_DFT": [{"between": "two Ni sites", "length_Å": 2.97, "direction": "along c", "saddle_above_the_lowest_form_eV": 1.26}], "neighbours_of_the_moving_ion": {"at_the_limiting_saddle": "2 O at 1.88 Å", "nearest_other_atom_there": "O at 2.31 Å", "nearest_O_there_had_they_not_moved": "1.41 to 1.45 Å", "nearest_O_when_it_is_on_its_lattice_site": "6 at 2.06 to 2.11 Å"}, "by_the_learned_potential_alone": {"barrier_without_size_correction_eV": null, "energies_along_the_limiting_hop_without_size_correction_eV": [0.02, 0.43, 1.15, 0.68, 0.02, 0.09, 0.12, 0.07, 0.02], "limiting_hop_bows_by_Å": 0.2}}, "structure": {"cell": {"a": 8.436, "c": 5.948}, "sites": [["Ni", "4d", 0, 0.5, 0.25], ["Sb", "8h", 0.1645, 0.1725, 0], ["O", "8g", 0.1767, 0.6767, 0.25], ["O", "8h", 0.1367, 0.4011, 0]], "relaxed_in": "r²SCAN+U (U = 2.4 eV on Ni)", "starting_structure": "a measured one from the Crystallography Open Database"}, "ground_state": {"method": "r²SCAN+U", "program": "dft", "energy_above_hull_meV_per_atom": 0, "magnetic_order": "antiferromagnetic"}, "notes_on_the_results": {"notes": ["The supercell has 56 atoms and repeats every 10.3 Å, with the crystal's lattice held. The vacancy is made by removing Ni²⁺, against a uniform background charge, so no polaron goes with it.", "The barrier isn't corrected for the strain between the defect and its periodic copies, which is often worth 0.1 eV. The potential's correction, from a cell of 224 atoms (16.9 Å), wasn't applied, since its energies shift there against each other by up to 0.28 eV, which is more than strain would explain, so the cell's size may matter more than usual. With the larger cell's energies, the potential's own barrier would go from 1.15 to 0.88 eV. No elastic band was run there, and its forms and saddles were only relaxed again, so one of them may have turned into another. By a sum over point charges, the charge's interaction with its copies makes the barrier too high by about 0.6 eV divided by the static permittivity, which wasn't calculated.", "In the potential, and before any correction for the cell's size, the limiting hop has a resting place on the way, 1.13 eV below the saddle.", "The supercell's net moment is 2.0 μB with the vacancy at rest, and 2.0 at the saddle, where the moving Ni has 1.7. Each was started from one pattern of spins, and other states of the spins or orbitals, which weren't searched, could shift the barrier. Hops that differ only in the spins of their two sites count as one, so another of them may be lower.", "On the potential's vacancy and saddle, r²SCAN+U found forces of 0.14 eV/Å (rms). Relaxing them in r²SCAN+U moved atoms by up to 0.26 Å. That took 2 steps for the vacancy and 2 steps for the saddle.", "Of 2 candidate hops, the potential has a finished band for each. With no correction for the cell's size, it has the limiting hop's top at 1.15 eV. The lowest hop that this calculation left to the potential is one of 5.97 Å along ⟨110⟩, with its top at 4.60 eV by a path that bows 2.1 Å.", "Joining hops into one network in all three directions takes 4.46 eV, by a calculation that rests partly on structures which only the potential relaxed. The search tries no hop longer than 6.3 Å, and the 4.46 eV hop is nearly that long, so it may have missed a lower path. As the potential relaxes it, the path of the 4.46 eV hop bows 2.1 Å, so there may be other ways between its ends, which weren't followed.", "The potential's own barrier has no value, since the top of a hop that may decide the barrier changes from 1.15 to 0.88 eV between supercells of 56 and 224 atoms. Taken as they stand, its energies give 1.15 eV in this supercell. PET-OMat learned the oxides and fluorides of Ni with a Hubbard U. PET-OMat takes no spins as input, and learned mostly from parallel ones."]}, "run_times": {"this_property": ["The learned potential PET-OMat, relaxations and nudged elastic bands for a vacancy's hops, then single points of the smaller cell in MACE-MPA-0 (55 atoms, at least 2 paths, minima and saddles relaxed again with 223 atoms): 6.8 min on 16 vCPUs (AMD EPYC).", "The learned potential PET-OMat, finite-difference Hessian to precondition DFT's steps, 2 runs (55 atoms): 28 to 30 s each on 4 vCPUs (Intel Xeon).", "r²SCAN+U single point, 6 runs (55 atoms, 1 k-point, spin-polarised, charged cell): 26 s to 2.2 min each on 4 vCPUs (Intel Xeon), summing to 5.9 min.", "Together these used 2.3 vCPU-hours."]}}